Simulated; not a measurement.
{"series": "A film of polar (Pca2₁) Hf₀.₅Zr₀.₅O₂ (111), 6 cation planes thick, at the polar bulk's lattice, between Ir(111) electrodes", "what_changes": "the amount of O at the top face", "about": "These values are gathered from the members' own records, and the series may have further members that aren't given here. A pair of members is compared in the methods that have both. The methods disagree on it if two put it in opposite orders, each by more than any stated margin, and it's otherwise too close to tell if one is within that margin. Signs are counted likewise. A percentage is null where the mean size is within the margin. Agreement between methods doesn't show that they're right.", "quantities": [{"quantity": "the electron barrier at the top electrode, with the polarisation pointing towards it, with HSE06's band edges, in eV", "methods_and_checks": ["Each is a shorted, periodic stack at 0 K, relaxed in r²SCAN+rVV10 in VASP from one domain, with interfaces that the learned potential PET-MAD proposed. The other methods are single points on that structure. The electrodes are strained onto the film, by amounts and in cells that can differ between members. An alloy is one ordered arrangement. A stack with an electrode of pure Fe, Co or Ni has collinear spin, and any other has no spin, even if it's magnetic. A barrier is the distance from the Fermi level to the film's band edge, extrapolated to its outermost cations along the straight line of the electrostatic potential at its middle's atoms, whose slope is the field. In a polar (001) fluorite that line is fitted with a tail from each face, which falls to 31% a plane, so its field is the one that the middle would have without the faces' distortions. The values with HSE06's edges are r²SCAN+rVV10's, moved by HSE06's shift of the edge in the film's bulk, so for one bulk their changes are r²SCAN+rVV10's own. These ideal interfaces miss our marks against measured ones, which are rough, oxidised and full of defects. Our 52 barriers with HSE06's edges are a mean of 0.6 eV (28%) off, counting three that we couldn't calculate as wholly wrong, and their changes between electrodes 0.47 eV (94%), with 71% of signs right. In GaN the Fermi level always came out too near the valence band, by up to 1.2 eV. In our own tests, HSE06 in the whole stack differed from its edges alone by a mean of 0.15 eV, and by up to 0.7 (25%). An electrode twice as thick moved two stacks' barriers by up to 0.07 eV (3%), and Quantum ESPRESSO matched VASP's PBEsol barriers to a mean of 0.01 eV (under 1%). Faces of nearly the same energy can have very different barriers, and the search can miss a lower one. Between HfO₂, Hf₀.₅Zr₀.₅O₂ and ZrO₂ on one electrode, beyond the usual shift between those films, 30% of the barriers differed by over 0.25 eV (14% of their mean), and the worst by 2.5 eV, which can reverse the change on switching. So such a difference may come from the face that was found, and not from the film or electrode."], "members": [{"member": "1 O removed for each outermost cation", "HSE06's edges on r²SCAN+rVV10's line-up": 1.75}, {"member": "1/2 O removed for each outermost cation", "HSE06's edges on r²SCAN+rVV10's line-up": 2.39}, {"member": "no change", "HSE06's edges on r²SCAN+rVV10's line-up": 2.7}, {"member": "1/2 O added for each outermost cation", "HSE06's edges on r²SCAN+rVV10's line-up": 3.06}, {"member": "1 O added for each outermost cation", "HSE06's edges on r²SCAN+rVV10's line-up": 3.59}]}, {"quantity": "the electron barrier at the top electrode, with the polarisation pointing towards it, in eV", "methods_and_checks": ["Each is a shorted, periodic stack at 0 K, relaxed in r²SCAN+rVV10 in VASP from one domain, with interfaces that the learned potential PET-MAD proposed. The other methods are single points on that structure. The electrodes are strained onto the film, by amounts and in cells that can differ between members. An alloy is one ordered arrangement. A stack with an electrode of pure Fe, Co or Ni has collinear spin, and any other has no spin, even if it's magnetic. A barrier is the distance from the Fermi level to the film's band edge, extrapolated to its outermost cations along the straight line of the electrostatic potential at its middle's atoms, whose slope is the field. In a polar (001) fluorite that line is fitted with a tail from each face, which falls to 31% a plane, so its field is the one that the middle would have without the faces' distortions. These ideal interfaces miss our marks against measured ones, which are rough, oxidised and full of defects. Our 52 barriers with HSE06's edges are a mean of 0.6 eV (28%) off, counting three that we couldn't calculate as wholly wrong, and their changes between electrodes 0.47 eV (94%), with 71% of signs right. In GaN the Fermi level always came out too near the valence band, by up to 1.2 eV. In our own tests, HSE06 in the whole stack differed from its edges alone by a mean of 0.15 eV, and by up to 0.7 (25%). An electrode twice as thick moved two stacks' barriers by up to 0.07 eV (3%), and Quantum ESPRESSO matched VASP's PBEsol barriers to a mean of 0.01 eV (under 1%). Faces of nearly the same energy can have very different barriers, and the search can miss a lower one. Between HfO₂, Hf₀.₅Zr₀.₅O₂ and ZrO₂ on one electrode, beyond the usual shift between those films, 30% of the barriers differed by over 0.25 eV (14% of their mean), and the worst by 2.5 eV, which can reverse the change on switching. So such a difference may come from the face that was found, and not from the film or electrode."], "members": [{"member": "1 O removed for each outermost cation", "r²SCAN+rVV10": 1.33, "PBEsol": 1.14, "LDA": 1.09, "RPBE": 1.21, "TASK": 1.57}, {"member": "1/2 O removed for each outermost cation", "r²SCAN+rVV10": 1.97, "PBEsol": 1.69, "LDA": 1.63, "RPBE": 1.76, "TASK": 2.35}, {"member": "no change", "r²SCAN+rVV10": 2.28, "PBEsol": 1.97, "LDA": 1.91, "RPBE": 2.04, "TASK": 2.71}, {"member": "1/2 O added for each outermost cation", "r²SCAN+rVV10": 2.64, "PBEsol": 2.28, "LDA": 2.22, "RPBE": 2.35, "TASK": 3.14}, {"member": "1 O added for each outermost cation", "r²SCAN+rVV10": 3.17, "PBEsol": 2.72, "LDA": 2.68, "RPBE": 2.82, "TASK": 3.73}], "agreement": {"margin": 0.05, "all methods": {"on_each_member's_sign": {"agree": 5, "disagree": 0}, "on_each_pair's_order": {"agree": 10, "disagree": 0}}, "PBEsol against r²SCAN+rVV10": {"on_each_member's_sign": {"agree": 5, "disagree": 0}, "on_each_pair's_order": {"agree": 10, "disagree": 0}, "mean_difference": -0.318, "mean_absolute_difference_as_percent_of_the_mean_size": 14.0, "mean_absolute_difference_in_changes_between_members_as_percent_of_their_mean_size": 13.8}, "LDA against r²SCAN+rVV10": {"on_each_member's_sign": {"agree": 5, "disagree": 0}, "on_each_pair's_order": {"agree": 10, "disagree": 0}, "mean_difference": -0.372, "mean_absolute_difference_as_percent_of_the_mean_size": 16.3, "mean_absolute_difference_in_changes_between_members_as_percent_of_their_mean_size": 13.3}, "RPBE against r²SCAN+rVV10": {"on_each_member's_sign": {"agree": 5, "disagree": 0}, "on_each_pair's_order": {"agree": 10, "disagree": 0}, "mean_difference": -0.242, "mean_absolute_difference_as_percent_of_the_mean_size": 10.6, "mean_absolute_difference_in_changes_between_members_as_percent_of_their_mean_size": 12.4}, "TASK against r²SCAN+rVV10": {"on_each_member's_sign": {"agree": 5, "disagree": 0}, "on_each_pair's_order": {"agree": 10, "disagree": 0}, "mean_difference": 0.422, "mean_absolute_difference_as_percent_of_the_mean_size": 18.5, "mean_absolute_difference_in_changes_between_members_as_percent_of_their_mean_size": 17.5}}}, {"quantity": "the electron barrier at the top electrode, with the polarisation pointing away from it, with HSE06's band edges, in eV", "methods_and_checks": ["Each is a shorted, periodic stack at 0 K, relaxed in r²SCAN+rVV10 in VASP from one domain, with interfaces that the learned potential PET-MAD proposed. The other methods are single points on that structure. The electrodes are strained onto the film, by amounts and in cells that can differ between members. An alloy is one ordered arrangement. A stack with an electrode of pure Fe, Co or Ni has collinear spin, and any other has no spin, even if it's magnetic. A barrier is the distance from the Fermi level to the film's band edge, extrapolated to its outermost cations along the straight line of the electrostatic potential at its middle's atoms, whose slope is the field. In a polar (001) fluorite that line is fitted with a tail from each face, which falls to 31% a plane, so its field is the one that the middle would have without the faces' distortions. The values with HSE06's edges are r²SCAN+rVV10's, moved by HSE06's shift of the edge in the film's bulk, so for one bulk their changes are r²SCAN+rVV10's own. These ideal interfaces miss our marks against measured ones, which are rough, oxidised and full of defects. Our 52 barriers with HSE06's edges are a mean of 0.6 eV (28%) off, counting three that we couldn't calculate as wholly wrong, and their changes between electrodes 0.47 eV (94%), with 71% of signs right. In GaN the Fermi level always came out too near the valence band, by up to 1.2 eV. In our own tests, HSE06 in the whole stack differed from its edges alone by a mean of 0.15 eV, and by up to 0.7 (25%). An electrode twice as thick moved two stacks' barriers by up to 0.07 eV (3%), and Quantum ESPRESSO matched VASP's PBEsol barriers to a mean of 0.01 eV (under 1%). Faces of nearly the same energy can have very different barriers, and the search can miss a lower one. Between HfO₂, Hf₀.₅Zr₀.₅O₂ and ZrO₂ on one electrode, beyond the usual shift between those films, 30% of the barriers differed by over 0.25 eV (14% of their mean), and the worst by 2.5 eV, which can reverse the change on switching. So such a difference may come from the face that was found, and not from the film or electrode."], "members": [{"member": "1 O removed for each outermost cation", "HSE06's edges on r²SCAN+rVV10's line-up": 2.05}, {"member": "1/2 O removed for each outermost cation", "HSE06's edges on r²SCAN+rVV10's line-up": 2.41}, {"member": "no change", "HSE06's edges on r²SCAN+rVV10's line-up": 2.56}, {"member": "1/2 O added for each outermost cation", "HSE06's edges on r²SCAN+rVV10's line-up": 3.34}, {"member": "1 O added for each outermost cation", "HSE06's edges on r²SCAN+rVV10's line-up": 3.72}]}, {"quantity": "the electron barrier at the top electrode, with the polarisation pointing away from it, in eV", "methods_and_checks": ["Each is a shorted, periodic stack at 0 K, relaxed in r²SCAN+rVV10 in VASP from one domain, with interfaces that the learned potential PET-MAD proposed. The other methods are single points on that structure. The electrodes are strained onto the film, by amounts and in cells that can differ between members. An alloy is one ordered arrangement. A stack with an electrode of pure Fe, Co or Ni has collinear spin, and any other has no spin, even if it's magnetic. A barrier is the distance from the Fermi level to the film's band edge, extrapolated to its outermost cations along the straight line of the electrostatic potential at its middle's atoms, whose slope is the field. In a polar (001) fluorite that line is fitted with a tail from each face, which falls to 31% a plane, so its field is the one that the middle would have without the faces' distortions. These ideal interfaces miss our marks against measured ones, which are rough, oxidised and full of defects. Our 52 barriers with HSE06's edges are a mean of 0.6 eV (28%) off, counting three that we couldn't calculate as wholly wrong, and their changes between electrodes 0.47 eV (94%), with 71% of signs right. In GaN the Fermi level always came out too near the valence band, by up to 1.2 eV. In our own tests, HSE06 in the whole stack differed from its edges alone by a mean of 0.15 eV, and by up to 0.7 (25%). An electrode twice as thick moved two stacks' barriers by up to 0.07 eV (3%), and Quantum ESPRESSO matched VASP's PBEsol barriers to a mean of 0.01 eV (under 1%). Faces of nearly the same energy can have very different barriers, and the search can miss a lower one. Between HfO₂, Hf₀.₅Zr₀.₅O₂ and ZrO₂ on one electrode, beyond the usual shift between those films, 30% of the barriers differed by over 0.25 eV (14% of their mean), and the worst by 2.5 eV, which can reverse the change on switching. So such a difference may come from the face that was found, and not from the film or electrode."], "members": [{"member": "1 O removed for each outermost cation", "r²SCAN+rVV10": 1.62, "PBEsol": 1.39, "LDA": 1.34, "RPBE": 1.46, "TASK": 1.93}, {"member": "1/2 O removed for each outermost cation", "r²SCAN+rVV10": 1.99, "PBEsol": 1.7, "LDA": 1.64, "RPBE": 1.77, "TASK": 2.37}, {"member": "no change", "r²SCAN+rVV10": 2.14, "PBEsol": 1.84, "LDA": 1.78, "RPBE": 1.9, "TASK": 2.57}, {"member": "1/2 O added for each outermost cation", "r²SCAN+rVV10": 2.92, "PBEsol": 2.51, "LDA": 2.46, "RPBE": 2.59, "TASK": 3.46}, {"member": "1 O added for each outermost cation", "r²SCAN+rVV10": 3.3, "PBEsol": 2.81, "LDA": 2.77, "RPBE": 2.91, "TASK": 3.91}], "agreement": {"margin": 0.05, "all methods": {"on_each_member's_sign": {"agree": 5, "disagree": 0}, "on_each_pair's_order": {"agree": 10, "disagree": 0}}, "PBEsol against r²SCAN+rVV10": {"on_each_member's_sign": {"agree": 5, "disagree": 0}, "on_each_pair's_order": {"agree": 10, "disagree": 0}, "mean_difference": -0.344, "mean_absolute_difference_as_percent_of_the_mean_size": 14.4, "mean_absolute_difference_in_changes_between_members_as_percent_of_their_mean_size": 14.9}, "LDA against r²SCAN+rVV10": {"on_each_member's_sign": {"agree": 5, "disagree": 0}, "on_each_pair's_order": {"agree": 10, "disagree": 0}, "mean_difference": -0.396, "mean_absolute_difference_as_percent_of_the_mean_size": 16.5, "mean_absolute_difference_in_changes_between_members_as_percent_of_their_mean_size": 14.2}, "RPBE against r²SCAN+rVV10": {"on_each_member's_sign": {"agree": 5, "disagree": 0}, "on_each_pair's_order": {"agree": 10, "disagree": 0}, "mean_difference": -0.268, "mean_absolute_difference_as_percent_of_the_mean_size": 11.2, "mean_absolute_difference_in_changes_between_members_as_percent_of_their_mean_size": 13.3}, "TASK against r²SCAN+rVV10": {"on_each_member's_sign": {"agree": 5, "disagree": 0}, "on_each_pair's_order": {"agree": 10, "disagree": 0}, "mean_difference": 0.454, "mean_absolute_difference_as_percent_of_the_mean_size": 19.0, "mean_absolute_difference_in_changes_between_members_as_percent_of_their_mean_size": 17.7}}}, {"quantity": "the upward polarisation in the film's middle, as a share of the bulk's at the same strain, after relaxing from the upward state", "methods_and_checks": ["Each is a shorted, periodic stack at 0 K, relaxed in r²SCAN+rVV10 in VASP from one domain, with interfaces that the learned potential PET-MAD proposed. The other methods are single points on that structure. The electrodes are strained onto the film, by amounts and in cells that can differ between members. An alloy is one ordered arrangement. A stack with an electrode of pure Fe, Co or Ni has collinear spin, and any other has no spin, even if it's magnetic. The barriers' changes on switching also miss our mark. Eight are a mean of 0.7 eV (130%) from measured ones, which is worse than guessing no change. SrRuO₃'s screening length on BaTiO₃ is 2.1 and 3.4 times two measured ones. An electrode twice as thick moved two stacks' changes by 0.05 eV (14 and 10%). Faces of nearly the same energy can have very different barriers, and the search can miss a lower one. Between HfO₂, Hf₀.₅Zr₀.₅O₂ and ZrO₂ on one electrode, beyond the usual shift between those films, 30% of the barriers differed by over 0.25 eV (14% of their mean), and the worst by 2.5 eV, which can reverse the change on switching. So such a difference may come from the face that was found, and not from the film or electrode."], "members": [{"member": "1 O removed for each outermost cation", "r²SCAN+rVV10": 0.74}, {"member": "1/2 O removed for each outermost cation", "r²SCAN+rVV10": 0.98}, {"member": "no change", "r²SCAN+rVV10": 1.06}, {"member": "1/2 O added for each outermost cation", "r²SCAN+rVV10": 1.19}, {"member": "1 O added for each outermost cation", "r²SCAN+rVV10": 1.34}]}, {"quantity": "the downward polarisation in the film's middle, as a share of the bulk's at the same strain, after relaxing from the downward state", "methods_and_checks": ["Each is a shorted, periodic stack at 0 K, relaxed in r²SCAN+rVV10 in VASP from one domain, with interfaces that the learned potential PET-MAD proposed. The other methods are single points on that structure. The electrodes are strained onto the film, by amounts and in cells that can differ between members. An alloy is one ordered arrangement. A stack with an electrode of pure Fe, Co or Ni has collinear spin, and any other has no spin, even if it's magnetic. The barriers' changes on switching also miss our mark. Eight are a mean of 0.7 eV (130%) from measured ones, which is worse than guessing no change. SrRuO₃'s screening length on BaTiO₃ is 2.1 and 3.4 times two measured ones. An electrode twice as thick moved two stacks' changes by 0.05 eV (14 and 10%). Faces of nearly the same energy can have very different barriers, and the search can miss a lower one. Between HfO₂, Hf₀.₅Zr₀.₅O₂ and ZrO₂ on one electrode, beyond the usual shift between those films, 30% of the barriers differed by over 0.25 eV (14% of their mean), and the worst by 2.5 eV, which can reverse the change on switching. So such a difference may come from the face that was found, and not from the film or electrode."], "members": [{"member": "1 O removed for each outermost cation", "r²SCAN+rVV10": 1.2}, {"member": "1/2 O removed for each outermost cation", "r²SCAN+rVV10": 1.08}, {"member": "1/2 O added for each outermost cation", "r²SCAN+rVV10": 0.79}, {"member": "1 O added for each outermost cation", "r²SCAN+rVV10": 0.61}]}, {"quantity": "the top electrode's electron barrier with the polarisation pointing away from it, less that with it pointing towards it, in eV", "methods_and_checks": ["Each is a shorted, periodic stack at 0 K, relaxed in r²SCAN+rVV10 in VASP from one domain, with interfaces that the learned potential PET-MAD proposed. The other methods are single points on that structure. The electrodes are strained onto the film, by amounts and in cells that can differ between members. An alloy is one ordered arrangement. A stack with an electrode of pure Fe, Co or Ni has collinear spin, and any other has no spin, even if it's magnetic. A barrier is the distance from the Fermi level to the film's band edge, extrapolated to its outermost cations along the straight line of the electrostatic potential at its middle's atoms, whose slope is the field. In a polar (001) fluorite that line is fitted with a tail from each face, which falls to 31% a plane, so its field is the one that the middle would have without the faces' distortions. A cubic electrode on a perovskite starts from one registry in both polarities, and otherwise each polarity has its own lowest interfaces. A change in their bonding can outweigh the imperfect screening, and reverse the sign. The barriers' changes on switching also miss our mark. Eight are a mean of 0.7 eV (130%) from measured ones, which is worse than guessing no change. SrRuO₃'s screening length on BaTiO₃ is 2.1 and 3.4 times two measured ones. An electrode twice as thick moved two stacks' changes by 0.05 eV (14 and 10%). Faces of nearly the same energy can have very different barriers, and the search can miss a lower one. Between HfO₂, Hf₀.₅Zr₀.₅O₂ and ZrO₂ on one electrode, beyond the usual shift between those films, 30% of the barriers differed by over 0.25 eV (14% of their mean), and the worst by 2.5 eV, which can reverse the change on switching. So such a difference may come from the face that was found, and not from the film or electrode."], "members": [{"member": "1 O removed for each outermost cation", "r²SCAN+rVV10": 0.29, "PBEsol": 0.25, "LDA": 0.25, "RPBE": 0.25, "TASK": 0.36}, {"member": "1/2 O removed for each outermost cation", "r²SCAN+rVV10": 0.03, "PBEsol": 0.01, "LDA": 0.01, "RPBE": 0.0, "TASK": 0.02}, {"member": "no change", "r²SCAN+rVV10": -0.14, "PBEsol": -0.13, "LDA": -0.12, "RPBE": -0.14, "TASK": -0.14}, {"member": "1/2 O added for each outermost cation", "r²SCAN+rVV10": 0.28, "PBEsol": 0.24, "LDA": 0.24, "RPBE": 0.24, "TASK": 0.32}, {"member": "1 O added for each outermost cation", "r²SCAN+rVV10": 0.13, "PBEsol": 0.09, "LDA": 0.09, "RPBE": 0.1, "TASK": 0.18}], "agreement": {"margin": 0.05, "all methods": {"on_each_member's_sign": {"agree": 4, "disagree": 0, "too_close_to_tell": 1}, "on_each_pair's_order": {"agree": 9, "disagree": 0, "too_close_to_tell": 1}}, "PBEsol against r²SCAN+rVV10": {"on_each_member's_sign": {"agree": 4, "disagree": 0, "too_close_to_tell": 1}, "on_each_pair's_order": {"agree": 9, "disagree": 0, "too_close_to_tell": 1}, "mean_difference": -0.026, "mean_absolute_difference_as_percent_of_the_mean_size": 17.2, "mean_absolute_difference_in_changes_between_members_as_percent_of_their_mean_size": 10.8}, "LDA against r²SCAN+rVV10": {"on_each_member's_sign": {"agree": 4, "disagree": 0, "too_close_to_tell": 1}, "on_each_pair's_order": {"agree": 9, "disagree": 0, "too_close_to_tell": 1}, "mean_difference": -0.024, "mean_absolute_difference_as_percent_of_the_mean_size": 18.4, "mean_absolute_difference_in_changes_between_members_as_percent_of_their_mean_size": 12.6}, "RPBE against r²SCAN+rVV10": {"on_each_member's_sign": {"agree": 4, "disagree": 0, "too_close_to_tell": 1}, "on_each_pair's_order": {"agree": 9, "disagree": 0, "too_close_to_tell": 1}, "mean_difference": -0.028, "mean_absolute_difference_as_percent_of_the_mean_size": 16.1, "mean_absolute_difference_in_changes_between_members_as_percent_of_their_mean_size": 8.1}, "TASK against r²SCAN+rVV10": {"on_each_member's_sign": {"agree": 4, "disagree": 0, "too_close_to_tell": 1}, "on_each_pair's_order": {"agree": 9, "disagree": 0, "too_close_to_tell": 1}, "mean_difference": 0.03, "mean_absolute_difference_as_percent_of_the_mean_size": 19.5, "mean_absolute_difference_in_changes_between_members_as_percent_of_their_mean_size": 18.9}}}, {"quantity": "the top electrode's effective screening length, in Å", "methods_and_checks": ["Each is a shorted, periodic stack at 0 K, relaxed in r²SCAN+rVV10 in VASP from one domain, with interfaces that the learned potential PET-MAD proposed. The other methods are single points on that structure. The electrodes are strained onto the film, by amounts and in cells that can differ between members. An alloy is one ordered arrangement. A stack with an electrode of pure Fe, Co or Ni has collinear spin, and any other has no spin, even if it's magnetic. A barrier is the distance from the Fermi level to the film's band edge, extrapolated to its outermost cations along the straight line of the electrostatic potential at its middle's atoms, whose slope is the field. In a polar (001) fluorite that line is fitted with a tail from each face, which falls to 31% a plane, so its field is the one that the middle would have without the faces' distortions. The effective screening length is ε₀ times the barrier's change on switching, over the displacement field's. A cubic electrode on a perovskite starts from one registry in both polarities, and otherwise each polarity has its own lowest interfaces. A change in their bonding can outweigh the imperfect screening, and reverse the sign. The barriers' changes on switching also miss our mark. Eight are a mean of 0.7 eV (130%) from measured ones, which is worse than guessing no change. SrRuO₃'s screening length on BaTiO₃ is 2.1 and 3.4 times two measured ones. An electrode twice as thick moved two stacks' changes by 0.05 eV (14 and 10%). Faces of nearly the same energy can have very different barriers, and the search can miss a lower one. Between HfO₂, Hf₀.₅Zr₀.₅O₂ and ZrO₂ on one electrode, beyond the usual shift between those films, 30% of the barriers differed by over 0.25 eV (14% of their mean), and the worst by 2.5 eV, which can reverse the change on switching. So such a difference may come from the face that was found, and not from the film or electrode."], "members": [{"member": "1 O removed for each outermost cation", "r²SCAN+rVV10": 0.042}, {"member": "1/2 O removed for each outermost cation", "r²SCAN+rVV10": 0.003}, {"member": "no change", "r²SCAN+rVV10": -0.018}, {"member": "1/2 O added for each outermost cation", "r²SCAN+rVV10": 0.039}, {"member": "1 O added for each outermost cation", "r²SCAN+rVV10": 0.019}]}, {"quantity": "the built-in voltage, as the top's electron barrier less the bottom's at no displacement field, in V", "methods_and_checks": ["Each is a shorted, periodic stack at 0 K, relaxed in r²SCAN+rVV10 in VASP from one domain, with interfaces that the learned potential PET-MAD proposed. The other methods are single points on that structure. The electrodes are strained onto the film, by amounts and in cells that can differ between members. An alloy is one ordered arrangement. A stack with an electrode of pure Fe, Co or Ni has collinear spin, and any other has no spin, even if it's magnetic. A barrier is the distance from the Fermi level to the film's band edge, extrapolated to its outermost cations along the straight line of the electrostatic potential at its middle's atoms, whose slope is the field. In a polar (001) fluorite that line is fitted with a tail from each face, which falls to 31% a plane, so its field is the one that the middle would have without the faces' distortions. The four built-in voltages that we checked against measurements were a mean of 1.3 V (about 190%) off, and two had the wrong sign. Faces of nearly the same energy can have very different barriers, and the search can miss a lower one. Between HfO₂, Hf₀.₅Zr₀.₅O₂ and ZrO₂ on one electrode, beyond the usual shift between those films, 30% of the barriers differed by over 0.25 eV (14% of their mean), and the worst by 2.5 eV, which can reverse the change on switching. So such a difference may come from the face that was found, and not from the film or electrode."], "members": [{"member": "1 O removed for each outermost cation", "r²SCAN+rVV10": -0.62, "PBEsol": -0.54, "LDA": -0.53, "RPBE": -0.54, "TASK": -0.77}, {"member": "1/2 O removed for each outermost cation", "r²SCAN+rVV10": -0.19, "PBEsol": -0.17, "LDA": -0.17, "RPBE": -0.16, "TASK": -0.23}, {"member": "1/2 O added for each outermost cation", "r²SCAN+rVV10": 0.54, "PBEsol": 0.47, "LDA": 0.48, "RPBE": 0.48, "TASK": 0.63}, {"member": "1 O added for each outermost cation", "r²SCAN+rVV10": 0.95, "PBEsol": 0.8, "LDA": 0.81, "RPBE": 0.82, "TASK": 1.11}], "agreement": {"margin": 0.05, "all methods": {"on_each_member's_sign": {"agree": 4, "disagree": 0}, "on_each_pair's_order": {"agree": 6, "disagree": 0}}, "PBEsol against r²SCAN+rVV10": {"on_each_member's_sign": {"agree": 4, "disagree": 0}, "on_each_pair's_order": {"agree": 6, "disagree": 0}, "mean_difference": -0.03, "mean_absolute_difference_as_percent_of_the_mean_size": 13.9, "mean_absolute_difference_in_changes_between_members_as_percent_of_their_mean_size": 14.3}, "LDA against r²SCAN+rVV10": {"on_each_member's_sign": {"agree": 4, "disagree": 0}, "on_each_pair's_order": {"agree": 6, "disagree": 0}, "mean_difference": -0.0225, "mean_absolute_difference_as_percent_of_the_mean_size": 13.5, "mean_absolute_difference_in_changes_between_members_as_percent_of_their_mean_size": 14.2}, "RPBE against r²SCAN+rVV10": {"on_each_member's_sign": {"agree": 4, "disagree": 0}, "on_each_pair's_order": {"agree": 6, "disagree": 0}, "mean_difference": -0.02, "mean_absolute_difference_as_percent_of_the_mean_size": 13.0, "mean_absolute_difference_in_changes_between_members_as_percent_of_their_mean_size": 13.2}, "TASK against r²SCAN+rVV10": {"on_each_member's_sign": {"agree": 4, "disagree": 0}, "on_each_pair's_order": {"agree": 6, "disagree": 0}, "mean_difference": 0.015, "mean_absolute_difference_as_percent_of_the_mean_size": 19.1, "mean_absolute_difference_in_changes_between_members_as_percent_of_their_mean_size": 19.5}}}, {"quantity": "the energy polarised upwards less downwards, in J/m²", "methods_and_checks": ["Each is a shorted, periodic stack at 0 K, relaxed in r²SCAN+rVV10 in VASP from one domain, with interfaces that the learned potential PET-MAD proposed. The other methods are single points on that structure. The electrodes are strained onto the film, by amounts and in cells that can differ between members. An alloy is one ordered arrangement. A stack with an electrode of pure Fe, Co or Ni has collinear spin, and any other has no spin, even if it's magnetic. These energies have no measured values to be checked against. Faces of nearly the same energy can have very different barriers, and the search can miss a lower one. Between HfO₂, Hf₀.₅Zr₀.₅O₂ and ZrO₂ on one electrode, beyond the usual shift between those films, 30% of the barriers differed by over 0.25 eV (14% of their mean), and the worst by 2.5 eV, which can reverse the change on switching. So such a difference may come from the face that was found, and not from the film or electrode."], "members": [{"member": "1 O removed for each outermost cation", "r²SCAN+rVV10": 0.45, "PBEsol": 0.46, "LDA": 0.48, "RPBE": 0.33}, {"member": "1/2 O removed for each outermost cation", "r²SCAN+rVV10": 0.03, "PBEsol": 0.03, "LDA": 0.06, "RPBE": -0.07}, {"member": "1/2 O added for each outermost cation", "r²SCAN+rVV10": -0.62, "PBEsol": -0.54, "LDA": -0.57, "RPBE": -0.42}, {"member": "1 O added for each outermost cation", "r²SCAN+rVV10": -1.16, "PBEsol": -1.05, "LDA": -1.14, "RPBE": -0.86}], "agreement": {"margin": 0.03, "all methods": {"on_each_member's_sign": {"agree": 3, "disagree": 1}, "on_each_pair's_order": {"agree": 6, "disagree": 0}}, "PBEsol against r²SCAN+rVV10": {"on_each_member's_sign": {"agree": 3, "disagree": 0, "too_close_to_tell": 1}, "on_each_pair's_order": {"agree": 6, "disagree": 0}, "mean_difference": 0.05, "mean_absolute_difference_as_percent_of_the_mean_size": 8.8, "mean_absolute_difference_in_changes_between_members_as_percent_of_their_mean_size": 7.3}, "LDA against r²SCAN+rVV10": {"on_each_member's_sign": {"agree": 3, "disagree": 0, "too_close_to_tell": 1}, "on_each_pair's_order": {"agree": 6, "disagree": 0}, "mean_difference": 0.0325, "mean_absolute_difference_as_percent_of_the_mean_size": 5.8, "mean_absolute_difference_in_changes_between_members_as_percent_of_their_mean_size": 1.6}, "RPBE against r²SCAN+rVV10": {"on_each_member's_sign": {"agree": 3, "disagree": 0, "too_close_to_tell": 1}, "on_each_pair's_order": {"agree": 6, "disagree": 0}, "mean_difference": 0.07, "mean_absolute_difference_as_percent_of_the_mean_size": 31.9, "mean_absolute_difference_in_changes_between_members_as_percent_of_their_mean_size": 28.5}}}, {"quantity": "the energy of the change, with the film polarised upwards, in eV for each atom or OH added, removed or replaced, against the gases' molecules", "methods_and_checks": ["Each is a shorted, periodic stack at 0 K, relaxed in r²SCAN+rVV10 in VASP from one domain, with interfaces that the learned potential PET-MAD proposed. The other methods are single points on that structure. The electrodes are strained onto the film, by amounts and in cells that can differ between members. An alloy is one ordered arrangement. A stack with an electrode of pure Fe, Co or Ni has collinear spin, and any other has no spin, even if it's magnetic. These energies have no measured values to be checked against. Faces of nearly the same energy can have very different barriers, and the search can miss a lower one. Between HfO₂, Hf₀.₅Zr₀.₅O₂ and ZrO₂ on one electrode, beyond the usual shift between those films, 30% of the barriers differed by over 0.25 eV (14% of their mean), and the worst by 2.5 eV, which can reverse the change on switching. So such a difference may come from the face that was found, and not from the film or electrode."], "members": [{"member": "1 O removed for each outermost cation", "r²SCAN+rVV10": 3.81, "PBEsol": 3.51, "LDA": 3.97, "RPBE": 2.96}, {"member": "1/2 O removed for each outermost cation", "r²SCAN+rVV10": 3.21, "PBEsol": 2.92, "LDA": 3.37, "RPBE": 2.42}, {"member": "1/2 O added for each outermost cation", "r²SCAN+rVV10": -2.27, "PBEsol": -2.08, "LDA": -2.46, "RPBE": -1.66}, {"member": "1 O added for each outermost cation", "r²SCAN+rVV10": -1.87, "PBEsol": -1.75, "LDA": -2.17, "RPBE": -1.25}], "agreement": {"margin": 0.05, "all methods": {"on_each_member's_sign": {"agree": 4, "disagree": 0}, "on_each_pair's_order": {"agree": 6, "disagree": 0}}, "PBEsol against r²SCAN+rVV10": {"on_each_member's_sign": {"agree": 4, "disagree": 0}, "on_each_pair's_order": {"agree": 6, "disagree": 0}, "mean_difference": -0.07, "mean_absolute_difference_as_percent_of_the_mean_size": 8.1, "mean_absolute_difference_in_changes_between_members_as_percent_of_their_mean_size": 8.1}, "LDA against r²SCAN+rVV10": {"on_each_member's_sign": {"agree": 4, "disagree": 0}, "on_each_pair's_order": {"agree": 6, "disagree": 0}, "mean_difference": -0.0425, "mean_absolute_difference_as_percent_of_the_mean_size": 7.3, "mean_absolute_difference_in_changes_between_members_as_percent_of_their_mean_size": 7.4}, "RPBE against r²SCAN+rVV10": {"on_each_member's_sign": {"agree": 4, "disagree": 0}, "on_each_pair's_order": {"agree": 6, "disagree": 0}, "mean_difference": -0.102, "mean_absolute_difference_as_percent_of_the_mean_size": 25.7, "mean_absolute_difference_in_changes_between_members_as_percent_of_their_mean_size": 24.9}}}, {"quantity": "the energy of the change, with the film polarised downwards, in eV for each atom or OH added, removed or replaced, against the gases' molecules", "methods_and_checks": ["Each is a shorted, periodic stack at 0 K, relaxed in r²SCAN+rVV10 in VASP from one domain, with interfaces that the learned potential PET-MAD proposed. The other methods are single points on that structure. The electrodes are strained onto the film, by amounts and in cells that can differ between members. An alloy is one ordered arrangement. A stack with an electrode of pure Fe, Co or Ni has collinear spin, and any other has no spin, even if it's magnetic. These energies have no measured values to be checked against. Faces of nearly the same energy can have very different barriers, and the search can miss a lower one. Between HfO₂, Hf₀.₅Zr₀.₅O₂ and ZrO₂ on one electrode, beyond the usual shift between those films, 30% of the barriers differed by over 0.25 eV (14% of their mean), and the worst by 2.5 eV, which can reverse the change on switching. So such a difference may come from the face that was found, and not from the film or electrode."], "members": [{"member": "1 O removed for each outermost cation", "r²SCAN+rVV10": 3.49, "PBEsol": 3.18, "LDA": 3.63, "RPBE": 2.73}, {"member": "1/2 O removed for each outermost cation", "r²SCAN+rVV10": 3.16, "PBEsol": 2.88, "LDA": 3.29, "RPBE": 2.51}, {"member": "1/2 O added for each outermost cation", "r²SCAN+rVV10": -1.39, "PBEsol": -1.31, "LDA": -1.66, "RPBE": -1.06}, {"member": "1 O added for each outermost cation", "r²SCAN+rVV10": -1.04, "PBEsol": -1.01, "LDA": -1.36, "RPBE": -0.64}], "agreement": {"margin": 0.05, "all methods": {"on_each_member's_sign": {"agree": 4, "disagree": 0}, "on_each_pair's_order": {"agree": 6, "disagree": 0}}, "PBEsol against r²SCAN+rVV10": {"on_each_member's_sign": {"agree": 4, "disagree": 0}, "on_each_pair's_order": {"agree": 6, "disagree": 0}, "mean_difference": -0.12, "mean_absolute_difference_as_percent_of_the_mean_size": 7.7, "mean_absolute_difference_in_changes_between_members_as_percent_of_their_mean_size": 7.9}, "LDA against r²SCAN+rVV10": {"on_each_member's_sign": {"agree": 4, "disagree": 0}, "on_each_pair's_order": {"agree": 6, "disagree": 0}, "mean_difference": -0.08, "mean_absolute_difference_as_percent_of_the_mean_size": 9.5, "mean_absolute_difference_in_changes_between_members_as_percent_of_their_mean_size": 9.4}, "RPBE against r²SCAN+rVV10": {"on_each_member's_sign": {"agree": 4, "disagree": 0}, "on_each_pair's_order": {"agree": 6, "disagree": 0}, "mean_difference": -0.17, "mean_absolute_difference_as_percent_of_the_mean_size": 23.6, "mean_absolute_difference_in_changes_between_members_as_percent_of_their_mean_size": 23.7}}}]}